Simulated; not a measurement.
{"formula": "K2NaSb", "space_group": "P6_3/mmc", "property": "spin–orbit splittings at the band edges", "method": {"name": "r²SCAN with spin–orbit coupling", "program": "dft", "known_error": "In our tests on 11 semiconductors with no atom heavier than tellurium, r²SCAN's split-off energies were typically 5% under the measured ones (in Carrier and Wei, arXiv:cond-mat/0403409), while its gaps are usually too narrow, and its spin splittings have had only one test against measurement (Sakano et al., arXiv:1205.3005)."}, "notes": ["The bands, and so the gap, were made self-consistent with spin–orbit coupling, with no atom moved.", "The crystal has an inversion, which with time reversal keeps every level twofold, so no band's spins are split.", "The remaining notes are on the crystal's structure and ground state.", "Without spin–orbit coupling, a narrow gap in r²SCAN+rVV10 of a compound of Sb, Te, Hg or Tl can be too wide as well as too narrow.", "With spin–orbit coupling a gap in r²SCAN+rVV10 is usually too narrow, so it needn't be nearer the real one than the gap without."], "values": {"r²SCAN_gap_without_the_coupling_eV": 0.9, "r²SCAN_gap_with_the_coupling_eV": 0.75, "valence_top_at": "Γ", "conduction_bottom_at": "Γ", "valence_spin_splitting_meV": 0, "valence_spin_splitting_coefficient_α_eV_Å": 0, "conduction_spin_splitting_meV": 0, "conduction_spin_splitting_coefficient_α_eV_Å": 0}, "structure": {"cell": {"a": 5.585, "c": 10.905}, "sites": [["K", "4f", "1/3", "2/3", 0.5856], ["Na", "2b", 0, 0, 0.25], ["Sb", "2c", "1/3", "2/3", 0.25]], "relaxed_in": "r²SCAN+rVV10", "starting_structure": "a calculated one, made by putting other elements into a structure from the Materials Project or the Crystallography Open Database and relaxing it with the learned potential PET-OMat"}, "ground_state": {"method": "r²SCAN+rVV10", "program": "dft", "energy_above_hull_meV_per_atom": 0, "magnetic_order": "none"}, "notes_on_the_results": {"notes": ["Without the coupling, neither edge is a threefold level that lies clear of the other bands, so no split-off energy is given."]}, "run_times": {"this_property": ["r²SCAN single point, 2 runs (8 atoms): 3 s (48 k-points) and 9 s (196 k-points) on 4 vCPUs.", "r²SCAN single point with band energies, 2 runs (8 atoms, 108 k-points): 7 s (bands at 3 k-points) and 10 s (bands at 60 k-points) on 4 vCPUs.", "r²SCAN+SOC single point with band energies (8 atoms, 75 k-points, with a search for the band edges over many further k-points): 7 s on 16 vCPUs (Intel Xeon).", "Together these used 3.8 vCPU-minutes."]}}